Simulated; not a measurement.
{"formula": "CuTaN2", "space_group": "R-3m", "property": "dielectric response", "method": {"name": "r²SCAN perturbation theory, at 0 K", "program": "dft", "known_error": "In our tests against measurements, in r²SCAN, electronic permittivities over 5, in transition metals' compounds, were typically 16% too high (12 crystals), and static ones over 40 were from 6 to 130% too high, the largest worst (8, mostly measured at room temperature)."}, "notes": ["In our tests on crystals that have gaps under 1.5 eV and no Pb or Bi, the electronic permittivity was up to 40% off.", "Our six compounds of Cu had electronic permittivities 15 to 38% too high.", "The indices and the reflectance, at normal incidence, hold well below the gap and above the vibrations, and the polarisability is by Clausius and Mossotti's relation. A single permittivity is a mean over directions, and the single index and the reflectance follow from the mean electronic permittivity. The principal indices are listed lowest first, and the birefringence is their spread.", "Tensors have x along a and y in the plane of a and b, and a Born tensor is that of the atom at its site's listed position, with a row for each direction of the field.", "The listed frequencies are harmonic, at Γ and transverse, with each degenerate set given once. Stability away from Γ wasn't calculated.", "The values leave out spin–orbit coupling."], "caution": "Some of these results are doubtful; see the notes after them.", "values": {"static_permittivity": 138, "electronic_permittivity": 13.4, "ionic_permittivity": 124, "refractive_index": 3.66, "principal_refractive_indices": [3.38, 3.786, 3.786], "birefringence": 0.406, "reflectance_below_the_gap": 0.325, "electronic_polarisability_Å3_per_formula_unit": 9.5, "static_permittivity_tensor": [[198, 0, 0], [0, 198, 0], [0, 0, 16.0]], "electronic_permittivity_tensor": [[14.3, 0, 0], [0, 14.3, 0], [0, 0, 11.4]], "born_charges_e": [{"site": "Cu", "mean": 0.4, "tensor": [[0.5, 0, 0], [0, 0.5, 0], [0, 0, 0.2]]}, {"site": "Ta", "mean": 7.57, "tensor": [[9.01, 0, 0], [0, 9.01, 0], [0, 0, 4.69]]}, {"site": "N", "mean": -3.99, "tensor": [[-4.76, 0, 0], [0, -4.76, 0], [0, 0, -2.45]]}], "infrared_active_frequencies_cm-1": [67, 188, 251, 655], "permittivity_that_each_adds": [61.2, 61.5, 0.91, 0.62], "other_optical_frequencies_cm-1": [524, 795], "highest_polar_longitudinal_frequency_cm-1": 708}, "structure": {"cell": {"a": 3.139, "c": 17.389}, "sites": [["Cu", "3a", 0, 0, 0], ["Ta", "3b", 0, 0, 0.5], ["N", "6c", 0, 0, 0.1061]], "relaxed_in": "r²SCAN", "starting_structure": "a calculated one from the Materials Project"}, "ground_state": {"method": "r²SCAN", "program": "dft", "energy_above_hull_meV_per_atom": 149, "magnetic_order": "none"}, "notes_on_the_results": {"notes": ["The k-mesh may be coarse for the vibrations. It wasn't refined further, since a small error in their forces would change the static permittivity by under 4%.", "The least direct gap is only 0.99 eV in r²SCAN, whose gaps are usually too narrow, so the electronic permittivity and the figures that follow from it may be too large. In our tests r²SCAN's ε∞ was 7% above measurement in GaAs, but 29% in Cu₂O, whose band edge has d states.", "Of the 124 that the ions add to the mean permittivity, 61.5 comes from the vibration at 188 cm⁻¹ (kinetic energy 87% N and 10% Cu) and 61.2 from that at 67 cm⁻¹ (66% Cu and 31% Ta). The polar vibrations' mean frequency, weighted by what each adds and taken over inverse squares, is 90 cm⁻¹.", "The lowest optical vibration's kinetic energy is 66% Cu and 31% Ta, and the highest one's 100% N.", "The structure's symmetry forbids piezoelectricity.", "The remaining notes are on the crystal's structure and ground state.", "At its size, the gap in r²SCAN is typically 20 to 40% too narrow, by our tests, and can be under half the real one."]}, "run_times": {"this_property": ["r²SCAN DFPT Γ-point phonons, permittivity and Born charges with their ground state (4 atoms, 500 k-points, 1,372-point k-mesh for the density and further k-points of its own for the field's response): 18 s on 16 vCPUs (AMD EPYC)."]}}